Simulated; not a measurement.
{"formula": "SrAuIn6", "space_group": "P4/mmm", "property": "electric field gradients and quadrupole couplings", "method": {"name": "r²SCAN", "program": "dft", "known_error": "These runs use's own PAW data, which differ from the ground state's."}, "notes": ["The gradients are for atoms at rest. Vzz is the tensor's principal value of largest size. A coupling is the size of eQVzz/h, for the isotope's tabulated quadrupole moment Q (Stone, IAEA, INDC(NDS)-0833, 2021). A site's number counts its element's sites in the structure's order.", "Spin–orbit coupling is left out, which can move the gradients at and beside Au and In. In our tests it moved some heavy elements' by next to nothing, and Bi's in Bi₂Se₃ by over half.", "At Sr, In1 and In2, a coarser mesh of k-points may change the gradient by up to a quarter, or by 0.04 × 10²¹ V/m² where it is small."], "caution": "Some of these results are doubtful; see the notes after them.", "structure": {"cell": {"a": 4.859, "c": 9.129}, "sites": [["Sr", "1a", 0, 0, 0], ["Au", "1b", 0, 0, 0.5], ["In", "2h", 0.5, 0.5, 0.151], ["In", "4i", 0, 0.5, 0.3314]], "relaxed_in": "r²SCAN", "starting_structure": "a calculated one from the Alexandria database"}, "values": {"sites": {"Sr": {"Vzz_1e21_V_per_m2": 2.24, "asymmetry": 0.0, "isotope": "87Sr", "quadrupole_coupling_size_MHz": 16.5, "highest_NQR_line_MHz": 2.75}, "Au": {"Vzz_1e21_V_per_m2": 4.13, "asymmetry": 0.0, "Vzz_axis": "along c", "isotope": "197Au", "quadrupole_coupling_size_MHz": 54.6, "highest_NQR_line_MHz": 27.3}, "In1": {"Vzz_1e21_V_per_m2": -2.33, "asymmetry": 0.0, "isotope": "115In", "quadrupole_coupling_size_MHz": 43.5, "highest_NQR_line_MHz": 7.25}, "In2": {"Vzz_1e21_V_per_m2": 5.75, "asymmetry": 0.74, "isotope": "115In", "quadrupole_coupling_size_MHz": 107, "highest_NQR_line_MHz": 17.1}}}, "ground_state": {"method": "r²SCAN", "program": "dft", "energy_above_hull_meV_per_atom": 10, "magnetic_order": "none"}, "notes_on_the_results": {"notes": ["At Au, a coarser mesh of k-points changes the gradient by 10%.", "By Löwdin's projections in the DFT code, Au's d orbitals hold 9.60 electrons, and dxy + dx²−y² − (dxz + dyz)/2 − dz² is −0.02, with z along the axis of Vzz. These counts move charge from anions to cations, so they compare only between sites with like neighbours, and to about 0.03 electron. A positive imbalance makes Vzz more positive, but uneven p orbitals, which aren't counted, often outweigh it.", "The gradient at Au is less sure than the known error says. Those of linear gold(I) were 11 to 38% too small, and those of square-planar gold(III) up to 1.9 mm/s off, most of all where the measured one is near zero."]}, "run_times": {"this_property": ["r²SCAN single point with electric field gradients (8 atoms, 1,960 k-points): 59 s on 4 vCPUs (Intel Xeon).", "r²SCAN single point with electric field gradients on a coarser k-mesh as a check (8 atoms, 968 k-points): 43 s on 4 vCPUs (Intel Xeon).", "r²SCAN single point (8 atoms, 392 k-points): 23 s on 4 vCPUs (AMD EPYC).", "Together these used 8.3 vCPU-minutes."]}}